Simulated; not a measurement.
{"material": "amorphous SiO₂/largely crystalline HfO₂ with an oxide layer of 75% P and 25% Li", "family": "dipole layers between amorphous silica and largely crystalline hafnia", "design": {"dopant": "Li", "codopant": "P", "share": 75}, "added_cations_1e14_per_cm2": {"Li": 1.81, "P": 5.44}, "method": "Learned potentials made this structure. NEP89 quenched the two films, and PET-MAD relaxed them, and then, with every mass set to 25 u, melted the middle of the stack at 5000 K, held it at 3200 K for 4.5 ps, cooled it to 1400 K in 9 ps and then to 100 K, and relaxed it. r²SCAN at 500 eV (PAW, Γ point, dipole correction) then relaxed it for up to 12 steps, towards 0.12 eV/Å. Atoms tagged 0 stayed where the potentials put them, and those tagged 2 moved as one body. The undoped stacks' and crystalline oxides' values were calculated beforehand in the DFT code, with the same PAW files. A threshold shift is the vacuum step of a blank, which is the same stack with a layer of HfO₂, less this stack's. In trials with P alone, no chain of bonds joined the silica to the hafnia in 3 of 16 cells. The shift of such a cell is that of two separate faces with the oxide between them, and not of a bonded gate stack.", "check_against_measurements": "This method missed its check: for six elements, differences between mean shifts were 0.32 V off, where 0.25 was allowed and predicting no change gives 0.44. That supports a large change's direction, and not its size. The other quantities are unchecked. No measured shift was compared for Li. No measured shift was compared for P.", "limits": "There is no silicon channel, gate metal or fixed charge, and the layer was put at the interface by hand. The potentials have no explicit long-range electrostatics. PET-MAD's energies favour large dipoles more than r²SCAN's do, so it probably exaggerates differences between layers. The slab's free faces can set its gap. The melt's height is fixed by an assumed volume for each oxide, which the added thickness mostly repeats.", "note": "This is one small glass. Its step scatters from glass to glass by 0.6 to 1.2 V, depending on the layer, so only the mean of many is a prediction. A state's shares are as the DFT code divides it among the atoms, and another division would give other shares.", "zero_of_the_shifts": "The blank only adds HfO₂ to HfO₂, which should shift nothing, yet its vacuum step lies 0.26 ± 0.05 V from that of the stack with no layer, for an unknown cause. So the zero of these shifts is unsure by about that much, and those from the blank were mostly more negative than the measured ones.", "threshold_shift_of_all_cells_V": {"mean": -0.681, "standard_error": 0.123, "cells": 127, "mean_from_the_stack_with_no_layer": -0.417}, "r2SCAN": {"vacuum_step_hafnia_less_silica_eV": -2.275, "slab_gap_eV": 2.825, "highest_filled_state_shares": {"O": 0.93, "Si": 0.05, "Hf": 0.0, "Li": 0.02, "P": 0.0}, "lowest_empty_state_shares": {"O": 0.42, "Si": 0.0, "Hf": 0.57, "Li": 0.0, "P": 0.01}, "threshold_shift_V": 1.172, "largest_force_left_eV_per_angstrom": 0.087, "dopants": {"Li": {"effective_coordination_number": 2.73, "oxygen_bond_angstrom": 1.921, "share_of_its_oxygens_on_Si": 0.5, "share_of_its_oxygens_on_Hf": 0.17}, "P": {"effective_coordination_number": 3.91, "oxygen_bond_angstrom": 1.534, "share_of_its_oxygens_on_Si": 0.05, "share_of_its_oxygens_on_Hf": 0.77}}, "Si_O_Si_bridges": 47, "oxygens_on_one_Si": 3, "O_O_bonds": 0}, "structure_from_the_learned_potentials": {"cell_angstrom": [10.5, 10.5, 30.0], "elements": "O Si O Si O O Si Si O Si O Si O O O O Si O O O O Si Si O O O Si O O O O O Si O O O O Si O O O O Si O O Si Si Si O O O Si O O Si O O O O O O Si Si O O O O O Si Si Si Si O O O O O Hf O Hf O Hf O O O O Hf O O O Hf O O O Hf Hf O O O O O Hf O O O Hf O O O O O Hf Hf Hf Hf Hf Hf O O Hf O O O O Hf Hf O Hf O O Hf O Hf O O O O Hf Hf Hf O O O O O Li O O O O P P O O P Li O P O O O P O P O O O O", "tags": "110001111000001110101000011001101010100010010100000011001001111111111100121211121111221212211211111221221222122112122122212212122222111122121211111111111111111111111111", "positions_angstrom": [[2.425, 10.384, 13.242], [6.845, 1.89, 11.368], [5.775, 4.204, 5.718], [0.482, 7.724, 6.361], [7.397, 4.171, 7.728], [2.721, 3.66, 10.114], [5.52, 9.66, 11.239], [3.458, 9.189, 13.611], [6.581, 3.295, 12.194], [7.151, 4.893, 6.281], [1.87, 5.605, 8.596], [2.647, 4.184, 8.607], [4.549, 8.046, 6.619], [10.038, 4.964, 7.593], [6.912, 2.428, 9.812], [6.594, 5.377, 10.576], [6.343, 6.859, 9.982], [0.224, 9.252, 5.817], [7.783, 7.548, 9.655], [6.677, 8.81, 7.732], [5.745, 0.796, 11.79], [1.114, 0.074, 6.269], [10.056, 5.0, 5.961], [2.691, 8.866, 8.522], [0.391, 0.531, 7.638], [0.552, 4.037, 11.832], [2.187, 3.855, 11.605], [0.072, 7.45, 7.937], [1.223, 1.496, 5.488], [10.114, 5.776, 10.053], [9.415, 9.499, 11.797], [8.544, 4.627, 5.457], [2.804, 9.286, 10.074], [0.797, 4.043, 5.481], [0.289, 1.19, 12.382], [3.434, 2.932, 5.772], [6.854, 9.963, 10.205], [5.918, 7.465, 7.25], [4.088, 4.281, 7.871], [10.306, 6.548, 5.479], [2.715, 7.62, 13.522], [8.363, 1.619, 7.823], [0.286, 5.98, 8.617], [8.685, 5.084, 12.21], [2.669, 10.062, 6.323], [7.066, 4.793, 11.977], [9.507, 0.617, 8.445], [7.537, 9.067, 9.078], [5.611, 6.534, 8.542], [2.092, 7.518, 6.309], [8.942, 9.605, 8.55], [4.738, 3.371, 6.675], [8.307, 1.498, 11.969], [9.83, 1.072, 9.962], [7.131, 2.637, 8.212], [1.788, 3.089, 7.735], [0.506, 6.61, 12.314], [5.706, 2.26, 7.445], [6.842, 6.506, 6.313], [6.223, 5.624, 13.098], [4.259, 9.882, 10.234], [9.519, 0.516, 11.479], [2.112, 6.873, 12.138], [5.606, 7.894, 10.972], [2.752, 5.348, 12.074], [2.431, 7.927, 10.965], [4.777, 9.278, 12.771], [1.898, 0.032, 10.673], [1.848, 0.867, 12.075], [10.151, 5.407, 11.605], [1.808, 2.898, 6.097], [3.081, 8.616, 6.957], [1.518, 0.538, 17.26], [2.041, 9.02, 24.539], [2.166, 0.04, 20.778], [5.541, 9.018, 24.535], [5.235, 9.974, 20.65], [3.478, 8.948, 20.373], [9.572, 6.889, 14.691], [3.792, 2.62, 24.101], [2.088, 8.096, 21.433], [4.126, 3.507, 20.39], [9.548, 7.317, 19.321], [5.718, 4.63, 20.982], [3.794, 4.09, 22.71], [7.294, 4.088, 22.719], [0.094, 3.467, 16.951], [2.05, 6.577, 24.484], [3.549, 9.233, 15.266], [0.291, 4.093, 22.723], [7.291, 2.616, 24.106], [9.043, 10.159, 20.865], [5.492, 0.482, 17.039], [9.041, 6.576, 24.491], [5.488, 0.655, 19.07], [0.697, 7.162, 20.559], [3.886, 2.074, 18.828], [4.198, 4.873, 18.919], [3.569, 10.116, 18.537], [2.045, 3.768, 24.531], [7.295, 1.363, 22.52], [3.683, 0.273, 16.541], [3.8, 6.618, 22.525], [0.284, 1.366, 22.525], [10.177, 4.783, 18.462], [5.544, 5.207, 23.007], [0.289, 9.338, 22.725], [7.294, 6.616, 22.528], [8.836, 6.58, 17.041], [3.79, 9.338, 22.718], [9.039, 3.767, 24.539], [2.129, 1.267, 19.297], [3.263, 6.584, 15.498], [3.793, 7.869, 24.112], [0.182, 7.667, 17.48], [0.291, 7.871, 24.119], [9.041, 5.208, 23.015], [10.17, 9.476, 16.651], [5.543, 1.324, 24.471], [7.292, 7.868, 24.115], [3.79, 1.363, 22.519], [1.473, 6.821, 16.283], [7.294, 9.335, 22.721], [5.543, 6.574, 24.485], [0.299, 3.767, 20.278], [0.29, 2.62, 24.109], [5.706, 2.18, 20.402], [5.542, 10.452, 23.002], [0.294, 6.619, 22.533], [9.039, 9.019, 24.543], [2.04, 10.455, 23.008], [5.539, 3.766, 24.532], [8.28, 5.707, 18.916], [9.794, 1.528, 16.578], [0.606, 2.515, 18.711], [1.503, 8.029, 18.859], [2.04, 1.328, 24.476], [9.04, 10.455, 23.009], [7.307, 3.297, 20.737], [2.045, 5.208, 23.009], [3.364, 2.108, 15.598], [9.038, 1.325, 24.482], [1.51, 5.344, 20.649], [9.003, 4.859, 20.832], [5.105, 7.011, 14.729], [8.999, 8.3, 13.069], [7.531, 3.88, 18.895], [7.596, 0.61, 18.985], [7.263, 5.913, 15.267], [7.242, 7.908, 13.656], [10.478, 0.345, 17.223], [8.807, 5.994, 15.574], [2.105, 3.794, 17.02], [6.343, 6.306, 18.572], [6.46, 6.759, 14.116], [10.442, 2.781, 13.319], [2.164, 2.869, 20.628], [4.807, 6.251, 18.6], [9.296, 4.537, 15.735], [4.326, 7.296, 19.585], [1.102, 3.125, 14.974], [8.883, 0.653, 19.783], [3.216, 4.605, 14.959], [2.506, 3.381, 15.58], [10.093, 0.233, 18.772], [4.246, 6.596, 17.205], [2.516, 2.39, 12.262], [9.114, 2.108, 20.296]]}, "structure_after_r2SCAN": {"cell_angstrom": [10.5, 10.5, 30.0], "elements": "O Si O Si O O Si Si O Si O Si O O O O Si O O O O Si Si O O O Si O O O O O Si O O O O Si O O O O Si O O Si Si Si O O O Si O O Si O O O O O O Si Si O O O O O Si Si Si Si O O O O O Hf O Hf O Hf O O O O Hf O O O Hf O O O Hf Hf O O O O O Hf O O O Hf O O O O O Hf Hf Hf Hf Hf Hf O O Hf O O O O Hf Hf O Hf O O Hf O Hf O O O O Hf Hf Hf O O O O O Li O O O O P P O O P Li O P O O O P O P O O O O", "tags": "110001111000001110101000011001101010100010010100000011001001111111111100121211121111221212211211111221221222122112122122212212122222111122121211111111111111111111111111", "positions_angstrom": [[2.482, 10.519, 13.266], [6.906, 1.894, 11.36], [5.775, 4.204, 5.718], [0.482, 7.724, 6.361], [7.397, 4.171, 7.728], [2.764, 3.702, 10.126], [5.552, 9.694, 11.212], [3.504, 9.313, 13.598], [6.707, 3.294, 12.212], [7.151, 4.893, 6.281], [1.87, 5.605, 8.596], [2.647, 4.184, 8.607], [4.549, 8.046, 6.619], [10.038, 4.964, 7.593], [6.944, 2.445, 9.814], [6.604, 5.417, 10.651], [6.337, 6.868, 9.989], [0.224, 9.252, 5.817], [7.777, 7.547, 9.65], [6.677, 8.81, 7.732], [5.761, 0.839, 11.76], [1.114, 0.074, 6.269], [10.056, 5.0, 5.961], [2.691, 8.866, 8.522], [0.391, 0.531, 7.638], [0.639, 4.116, 11.856], [2.271, 3.945, 11.619], [0.072, 7.45, 7.937], [1.223, 1.496, 5.488], [10.133, 5.793, 10.062], [9.666, 9.531, 11.796], [8.544, 4.627, 5.457], [2.856, 9.341, 10.051], [0.797, 4.043, 5.481], [0.363, 1.31, 12.349], [3.434, 2.932, 5.772], [6.912, 9.964, 10.235], [5.918, 7.465, 7.25], [4.088, 4.281, 7.871], [10.306, 6.548, 5.479], [2.753, 7.751, 13.537], [8.363, 1.619, 7.823], [0.286, 5.98, 8.617], [8.763, 5.123, 12.235], [2.669, 10.062, 6.323], [7.147, 4.806, 12.013], [9.507, 0.617, 8.445], [7.537, 9.067, 9.078], [5.611, 6.534, 8.542], [2.092, 7.518, 6.309], [8.942, 9.605, 8.55], [4.738, 3.371, 6.675], [8.342, 1.427, 11.954], [9.873, 1.096, 9.943], [7.131, 2.637, 8.212], [1.788, 3.089, 7.735], [0.566, 6.677, 12.314], [5.706, 2.26, 7.445], [6.842, 6.506, 6.313], [6.362, 5.57, 13.229], [4.327, 9.909, 10.163], [9.621, 0.546, 11.467], [2.17, 6.962, 12.153], [5.602, 7.915, 10.971], [2.828, 5.443, 12.089], [2.491, 8.01, 10.984], [4.812, 9.354, 12.749], [2.006, 0.121, 10.679], [1.921, 0.975, 12.06], [10.216, 5.462, 11.614], [1.808, 2.898, 6.097], [3.081, 8.616, 6.957], [1.654, 0.902, 17.275], [2.202, 9.492, 24.525], [2.335, 0.512, 20.763], [5.702, 9.49, 24.521], [5.393, 10.466, 20.638], [3.651, 9.415, 20.383], [9.723, 7.19, 14.689], [3.953, 3.093, 24.087], [2.254, 8.572, 21.436], [4.307, 3.959, 20.338], [9.727, 7.733, 19.316], [5.878, 5.067, 20.974], [3.955, 4.562, 22.696], [7.454, 4.561, 22.705], [0.232, 3.827, 16.976], [2.211, 7.05, 24.47], [3.646, 9.376, 15.261], [0.452, 4.565, 22.708], [7.451, 3.088, 24.092], [9.168, 10.564, 20.864], [5.582, 0.805, 16.98], [9.201, 7.048, 24.476], [5.629, 1.089, 19.008], [0.878, 7.632, 20.549], [4.061, 2.517, 18.812], [4.382, 5.351, 18.889], [3.707, 10.543, 18.529], [2.206, 4.241, 24.517], [7.456, 1.836, 22.506], [3.796, 0.511, 16.485], [3.96, 7.091, 22.511], [0.444, 1.839, 22.51], [10.385, 5.211, 18.464], [5.705, 5.68, 22.993], [0.45, 9.811, 22.711], [7.455, 7.089, 22.514], [8.987, 6.958, 17.038], [3.95, 9.811, 22.704], [9.2, 4.24, 24.525], [2.298, 1.716, 19.264], [3.433, 6.903, 15.514], [3.953, 8.342, 24.098], [0.358, 8.013, 17.468], [0.452, 8.344, 24.105], [9.202, 5.681, 23.001], [10.337, 9.825, 16.636], [5.703, 1.797, 24.457], [7.452, 8.341, 24.101], [3.951, 1.836, 22.505], [1.65, 7.088, 16.338], [7.454, 9.808, 22.707], [5.703, 7.047, 24.471], [0.471, 4.221, 20.268], [0.45, 3.093, 24.095], [5.896, 2.632, 20.328], [5.703, 10.924, 22.988], [0.454, 7.092, 22.519], [9.2, 9.492, 24.529], [2.2, 10.928, 22.994], [5.699, 4.239, 24.518], [8.447, 6.149, 18.917], [9.935, 1.884, 16.579], [0.694, 2.888, 18.75], [1.669, 8.456, 18.831], [2.2, 1.801, 24.462], [9.2, 10.928, 22.995], [7.476, 3.738, 20.731], [2.205, 5.681, 22.995], [3.477, 2.368, 15.612], [9.198, 1.798, 24.468], [1.675, 5.808, 20.657], [9.167, 5.281, 20.836], [5.236, 7.206, 14.613], [9.2, 8.327, 13.026], [7.723, 4.327, 18.886], [7.726, 0.981, 18.956], [7.398, 6.255, 15.316], [7.374, 7.926, 13.387], [10.616, 0.698, 17.217], [8.941, 6.328, 15.589], [2.266, 4.036, 17.088], [6.526, 6.787, 18.611], [6.587, 6.871, 14.032], [10.644, 2.892, 13.354], [2.341, 3.335, 20.58], [4.993, 6.734, 18.588], [9.415, 4.878, 15.798], [4.492, 7.772, 19.576], [1.255, 3.481, 15.009], [9.006, 1.044, 19.765], [3.407, 4.896, 15.065], [2.664, 3.673, 15.632], [10.201, 0.592, 18.758], [4.478, 7.094, 17.187], [2.599, 2.49, 12.302], [9.22, 2.495, 20.28]]}, "run_times": ["melt and quench of 2 cells with the learned potential PET-MAD, 64 runs (168 atoms): 2,181 to 4,657 s each on 4 vCPUs (AMD EPYC, Intel Xeon).", "r²SCAN relaxation, 128 runs (168 atoms): 106 to 568 s each on 16 vCPUs (AMD EPYC, Intel Xeon).", "HSE06 single point, 4 runs (168 atoms): 390 to 736 s each on 16 vCPUs (AMD EPYC, Intel Xeon)."]}